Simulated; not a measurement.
{"formula": "KIn4", "space_group": "I4/mmm", "property": "Bader charges", "method": {"name": "r²SCAN, with Bader's analysis of the density", "program": "our DFT code", "known_error": "In our tests on over 100 crystals, our DFT code's and VASP's mean charges of an element differed by 0.01 e in the median, and by about 0.3 e at most, in perchlorates, where our DFT code's match a calculation with all the electrons."}, "notes": ["Sites are numbered by element in the order of the structure's list, and are given only where an element's atoms differ by 0.05 e or more.", "A Bader charge is not an oxidation state: in a salt it's usually smaller, and in an alloy it also counts how the atoms share the space.", "Our own script averages the atoms' charges, and gives any maximum of the density on a bond between two like atoms of a non-metal or metalloid to those atoms.", "Electrons between the atoms, as in an electride, count as an atom's unless the density has a maximum there."], "values": {"mean_charges_e": {"K": 0.76, "In": -0.19}, "charges_of_unlike_sites_e": {"In1": -0.11, "In2": -0.27}, "mean_basin_volumes_Å3": {"K": 22.2, "In": 31.9}}, "structure": {"cell": {"a": 4.846, "c": 12.755}, "sites": [["K", "2a", 0, 0, 0], ["In", "4d", 0, 0.5, 0.25], ["In", "4e", 0, 0, 0.3879]], "relaxed_in": "r²SCAN", "starting_structure": "a calculated one from the Materials Project"}, "ground_state": {"method": "r²SCAN", "program": "our DFT code", "energy_above_hull_meV_per_atom": 0, "magnetic_order": "none"}, "run_times": {"this_property": ["Our DFT code, r²SCAN single point with Bader charges (5 atoms, 576 k-points): 9 s on 4 vCPUs (AMD EPYC)."]}}